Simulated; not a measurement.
{"formula": "Cs2K4Zn2O5", "space_group": "C2/m", "property": "Bader charges", "method": {"name": "r²SCAN, with Bader's analysis of the density", "program": "our DFT code", "known_error": "In our tests on over 100 crystals, our DFT code's and VASP's mean charges of an element differed by 0.01 e in the median, and by about 0.3 e at most, in perchlorates, where our DFT code's match a calculation with all the electrons."}, "notes": ["A Bader charge is not an oxidation state: in a salt it's usually smaller, and in an alloy it also counts how the atoms share the space.", "Our own script averages the atoms' charges, and gives any maximum of the density on a bond between two like atoms of a non-metal or metalloid to those atoms.", "The remaining notes are on the crystal's structure and ground state.", "The gap of an oxide of Zn, Cd, In or tetravalent Sn in r²SCAN is often half the real one."], "values": {"mean_charges_e": {"Cs": 0.78, "K": 0.8, "Zn": 1.06, "O": -1.38}, "mean_basin_volumes_Å3": {"Cs": 35.6, "K": 19.9, "Zn": 14.7, "O": 18.6}}, "structure": {"cell": {"a": 6.947, "b": 11.492, "c": 6.847, "beta": 90.21}, "sites": [["Cs", "4i", 0.3287, 0, 0.3005], ["K", "4g", 0, 0.2316, 0], ["K", "4h", 0, 0.2245, 0.5], ["Zn", "4i", 0.2011, 0, 0.8071], ["O", "2a", 0, 0, 0], ["O", "8j", 0.2079, 0.3548, 0.2717]], "relaxed_in": "r²SCAN", "starting_structure": "a calculated one from the Open Quantum Materials Database"}, "ground_state": {"method": "r²SCAN", "program": "our DFT code", "energy_above_hull_meV_per_atom": 0, "magnetic_order": "none"}, "run_times": {"this_property": ["Our DFT code, r²SCAN single point with Bader charges (13 atoms, 144 k-points): 54 s on 4 vCPUs (Intel Xeon)."]}}